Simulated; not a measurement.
{"series": "Mg on Sb's site in different crystals", "what_changes": "the host, in order of its band gap", "about": "These values are gathered from the members' own records, and the series may have further members that aren't given here. A pair of members is compared in the methods that have both. The methods disagree on it if two put it in opposite orders, each by more than any stated margin, and it's otherwise too close to tell if one is within that margin. Signs are counted likewise. A percentage is null where the mean size is within the margin. Agreement between methods doesn't show that they're right.", "quantities": [{"quantity": "the donor level, at which it stops being positive, in eV below the conduction-band bottom", "methods_and_checks": ["Each member is one guest atom in a supercell at one k-point, corrected for the cell's size, and usually by a larger cell in r²SCAN, which in narrow gaps has four. With VASP its structures were searched for in PBEsol and relaxed in r²SCAN, with rVV10 where that is named. The hybrids HSE06 and DD-RSH-CAM, in our DFT code, start mainly from those and from each other's, and r²SCAN's levels are set against HSE06's band edges, so the three aren't independent. Spin–orbit coupling is left out. Where an element has several sites, members may be on different ones. A value that isn't settled is left out, and the members' own records have further doubts. On 104 measured levels r²SCAN was 14% of the gap off on average, which passed our mark. It missed on 3d metals on a site and in Ge. On 105 measured levels HSE06 was 13% of the gap off on average, which passed our mark. It missed on 3d metals on a site, on interstitials and in Ge. On 98 measured levels DD-RSH-CAM was 16% of the gap off on average, which passed our mark. It missed on 3d metals on a site, on interstitials, in Ge, on single acceptors, on interstitial hydrogen and on 3d metals. The tests of the method as it's run here weren't blind: the calculation, and our rules for which values count, were refined after results on those cases had been seen, though nothing was fitted to them. In earlier blind tests against measurement, all three passed our mark on hydrogen and missed it on single donors, and r²SCAN passed it on 3d metals and missed it on single acceptors. A level in the gap is never negative, so the tally of signs says nothing here."], "members": [{"member": "Sb2Te3 (R-3m)", "note": "None was found in each method."}, {"member": "BiSbTe3 (P2/m)", "note": "None was found in each method."}, {"member": "Sb2Se3 (Pnma)", "note": "It is (+1/−1) in each method.", "r²SCAN+rVV10": 1.09, "HSE06": 1.05, "DD-RSH-CAM": 1.01}, {"member": "Sb2S3 (Pnma)", "note": "It is (+1/−1) in each method.", "r²SCAN+rVV10": 1.33, "HSE06": 1.3, "DD-RSH-CAM": 1.28}], "agreement": {"margin": 0.05, "all methods": {"on_each_member's_sign": {"agree": 2, "disagree": 0}, "on_each_pair's_order": {"agree": 1, "disagree": 0}}, "HSE06 against r²SCAN+rVV10": {"on_each_member's_sign": {"agree": 2, "disagree": 0}, "on_each_pair's_order": {"agree": 1, "disagree": 0}, "mean_difference": -0.035, "mean_absolute_difference_as_percent_of_the_mean_size": 2.9, "mean_absolute_difference_in_changes_between_members_as_percent_of_their_mean_size": 4.2}, "DD-RSH-CAM against r²SCAN+rVV10": {"on_each_member's_sign": {"agree": 2, "disagree": 0}, "on_each_pair's_order": {"agree": 1, "disagree": 0}, "mean_difference": -0.065, "mean_absolute_difference_as_percent_of_the_mean_size": 5.4, "mean_absolute_difference_in_changes_between_members_as_percent_of_their_mean_size": 12.5}}}, {"quantity": "the acceptor level, at which it turns negative, in eV above the valence-band top", "methods_and_checks": ["Each member is one guest atom in a supercell at one k-point, corrected for the cell's size, and usually by a larger cell in r²SCAN, which in narrow gaps has four. With VASP its structures were searched for in PBEsol and relaxed in r²SCAN, with rVV10 where that is named. The hybrids HSE06 and DD-RSH-CAM, in our DFT code, start mainly from those and from each other's, and r²SCAN's levels are set against HSE06's band edges, so the three aren't independent. Spin–orbit coupling is left out. Where an element has several sites, members may be on different ones. A value that isn't settled is left out, and the members' own records have further doubts. On 104 measured levels r²SCAN was 14% of the gap off on average, which passed our mark. It missed on 3d metals on a site and in Ge. On 105 measured levels HSE06 was 13% of the gap off on average, which passed our mark. It missed on 3d metals on a site, on interstitials and in Ge. On 98 measured levels DD-RSH-CAM was 16% of the gap off on average, which passed our mark. It missed on 3d metals on a site, on interstitials, in Ge, on single acceptors, on interstitial hydrogen and on 3d metals. The tests of the method as it's run here weren't blind: the calculation, and our rules for which values count, were refined after results on those cases had been seen, though nothing was fitted to them. In earlier blind tests against measurement, all three passed our mark on hydrogen and missed it on single donors, and r²SCAN passed it on 3d metals and missed it on single acceptors. A level in the gap is never negative, so the tally of signs says nothing here."], "members": [{"member": "Sb2Te3 (R-3m)", "note": "A hydrogen-like model gives it in each method.", "r²SCAN+rVV10": 0.0, "HSE06": 0.0, "DD-RSH-CAM": 0.0}, {"member": "BiSbTe3 (P2/m)", "note": "A hydrogen-like model gives it in each method.", "r²SCAN+rVV10": 0.0, "HSE06": 0.0, "DD-RSH-CAM": 0.0}, {"member": "Sb2Se3 (Pnma)", "note": "It is (+1/−1) in each method.", "r²SCAN+rVV10": 0.32, "HSE06": 0.4, "DD-RSH-CAM": 0.36}, {"member": "Sb2S3 (Pnma)", "note": "It is (+1/−1) in each method.", "r²SCAN+rVV10": 0.49, "HSE06": 0.54, "DD-RSH-CAM": 0.54}], "agreement": {"margin": 0.05, "all methods": {"on_each_member's_sign": {"agree": 2, "disagree": 0, "too_close_to_tell": 2}, "on_each_pair's_order": {"agree": 5, "disagree": 0, "too_close_to_tell": 1}}, "HSE06 against r²SCAN+rVV10": {"on_each_member's_sign": {"agree": 2, "disagree": 0, "too_close_to_tell": 2}, "on_each_pair's_order": {"agree": 5, "disagree": 0, "too_close_to_tell": 1}, "mean_difference": 0.0325, "mean_absolute_difference_as_percent_of_the_mean_size": 16.0, "mean_absolute_difference_in_changes_between_members_as_percent_of_their_mean_size": 16.2}, "DD-RSH-CAM against r²SCAN+rVV10": {"on_each_member's_sign": {"agree": 2, "disagree": 0, "too_close_to_tell": 2}, "on_each_pair's_order": {"agree": 5, "disagree": 0, "too_close_to_tell": 1}, "mean_difference": 0.0225, "mean_absolute_difference_as_percent_of_the_mean_size": 11.1, "mean_absolute_difference_in_changes_between_members_as_percent_of_their_mean_size": 10.6}}}, {"quantity": "formation energy from the elements at 0 K, with the Fermi level in mid-gap, in eV", "methods_and_checks": ["The guest comes from its element at 0 K, and any atom that it replaces returns to its own, so no compound limits their chemical potentials. The Fermi level is in the middle of HSE06's gap, and each method has its own lowest charge there. The elements have r²SCAN's structures and magnetic orders in each method, but for weak moments and moves worth under 0.05 eV, and any change that r²SCAN found in a larger supercell is added in each. Unless it's noted otherwise, the r²SCAN and rev-vdW-DF2 values are VASP's, shifted by our DFT code's difference from it on single points in r²SCAN. The HSE06 value comes from the same code and supercells as its levels, with no dispersion forces. The rev-vdW-DF2 value comes from single points in VASP on r²SCAN's structures and spins, at each charge within 0.5 eV of the lowest in r²SCAN. HSE06's and rev-vdW-DF2's formation energies haven't been checked against measurements."], "members": [{"member": "Sb2Te3 (R-3m)", "r²SCAN+rVV10": -1.84, "HSE06": -1.91, "rev-vdW-DF2": -1.61}, {"member": "BiSbTe3 (P2/m)", "r²SCAN+rVV10": -1.66, "HSE06": -1.7, "rev-vdW-DF2": -1.38}, {"member": "Sb2Se3 (Pnma)", "r²SCAN+rVV10": -1.78, "HSE06": -1.73, "rev-vdW-DF2": -1.52}, {"member": "Sb2S3 (Pnma)", "r²SCAN+rVV10": -2.1, "HSE06": -2.08, "rev-vdW-DF2": -1.88}], "agreement": {"margin": 0.1, "all methods": {"on_each_member's_sign": {"agree": 4, "disagree": 0}, "on_each_pair's_order": {"agree": 4, "disagree": 0, "too_close_to_tell": 2}}, "HSE06 against r²SCAN+rVV10": {"on_each_member's_sign": {"agree": 4, "disagree": 0}, "on_each_pair's_order": {"agree": 4, "disagree": 0, "too_close_to_tell": 2}, "mean_difference": -0.01, "mean_absolute_difference_as_percent_of_the_mean_size": 2.4, "mean_absolute_difference_in_changes_between_members_as_percent_of_their_mean_size": 30.4}, "rev-vdW-DF2 against r²SCAN+rVV10": {"on_each_member's_sign": {"agree": 4, "disagree": 0}, "on_each_pair's_order": {"agree": 5, "disagree": 0, "too_close_to_tell": 1}, "mean_difference": 0.248, "mean_absolute_difference_as_percent_of_the_mean_size": 13.4, "mean_absolute_difference_in_changes_between_members_as_percent_of_their_mean_size": 15.2}}}]}